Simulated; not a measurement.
{"subject": "In₂O₃ with La on 1.56% of the In sites (4.8×10²⁰ cm⁻³)", "series": ["Dopants on 1.56% of the In sites of In₂O₃ (4.8×10²⁰ cm⁻³)", "La on In in In₂O₃"], "host": {"name": "In₂O₃", "space_group": "Ia-3", "conventional_vectors_ang": {"a": [0.0, 0.0, -10.157], "b": [0.0, 10.157, 0.0], "c": [10.157, 0.0, 0.0]}, "about": "Its lattice was relaxed beforehand in our DFT code, with r²SCAN.", "conduction_edge_at": "Γ", "valence_edge_at": "0.19 of the way from Γ to H"}, "cell": {"about": "One neutral dopant in a periodic cell with the undoped lattice, so the dopants form an ordered array, all of them substitutional, with no pairs, clusters or compensating defects. It doesn't show whether so much can be dissolved, or how much of it would be active in a real sample. In particular, one neutral dopant can't form a negative DX centre by taking another's electron.", "formula": "In63O96La", "nearest_dopants_apart_ang": 14.4, "vectors_ang": [[0.0, 10.157, 10.157], [10.157, 0.0, 10.157], [10.157, 10.157, 0.0]]}, "structure": {"method": "r²SCAN in VASP 6.6.1 (our patched build), on a k-mesh of 3×3×3, through Γ, with our own optimiser. PBEsol first relaxed 12 starts with no symmetry in a cell of 80 atoms: the dopant on each of the 2 distinct sites, and on the best one or two, with its neighbours moved out or in, with a bond broken in either of two ways, and shaken. r²SCAN then relaxed the lowest few there, each with the symmetry that it nearly had, and the best once more with no symmetry and a bond stretched. The lowest, and up to three others that might be lower at this concentration, were then relaxed in this cell. A form with less symmetry is taken only if it's lower by about 0.03 eV. In r²SCAN, a dopant whose valence differs from the replaced atom's began with a moment, and unless one is given lost it, or was lower without it. A hybrid's own relaxation, which wasn't run, might trap a carrier that this leaves free.", "site": "In 24d, beside 6 O", "point_group": "2", "keeps_the_site's_symmetry": true, "dopant's_move_ang": 0.04, "bonds_ang": ["O 2.291", "O 2.291", "O 2.374", "O 2.374", "O 2.424", "O 2.424"], "the_replaced_atom's_bonds_ang": ["O 2.135", "O 2.135", "O 2.205", "O 2.205", "O 2.228", "O 2.228"], "atoms_near_the_dopant_ang": ["La 0.000 0.000 0.000", "O -1.624 -1.066 -1.214", "O -1.624 1.066 1.214", "O 0.924 1.409 -1.672", "O 0.924 -1.409 1.672", "O 1.317 -1.566 -1.299", "O 1.317 1.566 1.299", "In 2.266 0.030 2.568", "In 2.266 -0.030 -2.568", "In 2.268 -2.570 0.342", "In 2.268 2.570 -0.342", "In -0.326 -2.250 -2.596", "In -0.326 2.250 2.596", "O 3.580 0.956 -1.109", "O 3.580 -0.956 1.109", "In -0.290 2.900 -2.562", "In -0.290 -2.900 2.561", "In -2.901 -0.035 -2.582", "In -2.901 0.035 2.582", "In -2.894 -2.576 -0.350", "In -2.894 2.576 0.350", "O -1.423 1.329 -3.488", "O -1.423 -1.330 3.488", "O 0.893 -0.984 -3.981", "O 0.893 0.984 3.981"], "other_forms": [{"energy_over_it_eV": 0.04, "site": "In 8b, beside 6 O", "point_group": "-3", "keeps_the_site's_symmetry": true, "dopant's_move_ang": 0.0, "bonds_ang": ["O 2.375", "O 2.375", "O 2.375", "O 2.375", "O 2.375", "O 2.375"]}], "notes": ["Another site or form lies close, and the other methods might prefer it."]}, "lattice_strain": {"method": "r²SCAN in VASP 6.6.1 (our patched build): the doped cell's stress, less the undoped cell's and corrected for the plane waves' cutoff and the forces left on its atoms, over the host's stiffness. This is the strain that would free the cell, to first order, averaged over the dopant's orientations. It includes the free carriers' own effect. The bands below are at the undoped lattice, and the gap's further change is the undoped host's under this strain, in r²SCAN.", "known_error": "Against measured lattices, for 17 dopants in Si, Ge, diamond, GaAs, GaSb and two oxides, the median error in the strain over the dopants' density was 0.25 Å³, or 9%, with every sign right, which passed our check. In those oxides, Nb's in SrTiO₃ was 1% too large, and Sn's in In₂O₃ 37% too small. It has no layered host.", "mean_linear_strain_percent": 0.192, "linear_strain_over_the_dopants'_density_ang3": 4.02, "gap's_further_change_eV": -0.033}, "bands": {"method": "Each method is a self-consistent run in VASP 6.6.1 (our patched build) on the structure above, with a Gaussian smearing of 0.08 eV and no spin–orbit coupling. Our own script unfolds its orbitals by projecting them on the host's Bloch states. A doped cell's band edge is where most of the weight of the host's edge state has gone, so the dopant's own states may lie in the gap beyond it. Where the dopant splits degenerate states, an edge or valley is the mean of those that fold onto one k-point of the cell. Changes are from the same cell with no dopant, and an edge's own shift is against the mean potential at the cores of the host's atoms beyond the dopant's neighbours. A share on an atom is that of the weight within all the atoms' spheres. Carriers count as free where over half of their orbital (or 35%, if that gives a whole number of them) lies on the host's few states nearest the edge, or nearly all on its nearest dozen, and the edge itself holds some. Two filled orbitals that share one such state evenly count as one. The plane waves reach 430 eV, with the PAW files In_d_GW, La_GW and O_GW. The array folds host states near the conduction edge onto each other, and the dopant's self-consistent potential mixes them. The scattering potential is the root-mean-square matrix element between those that first become nearly level, about 0.99 eV from the edge and 0.54 Å⁻¹ apart, times the cell's volume. Where a second band is nearly level at the same wavevector, the mean includes the element with it too, which may be zero by symmetry. In the Born approximation the rate of scattering between them goes as its square. It isn't a mobility, and says nothing of scattering between other states. It's left out where the dopant mixes them strongly with further levels.", "known_error": "For 11 isovalent dopants in tetrahedral hosts and In₂O₃, HSE06's change of gap, with the lattice free, always had the measured sign, and a median error of 0.02 eV, or 18% (15 to 34% in the meta-GGAs). It missed our check on the differences between one host's dopants. In our tests on F in ZnO and Al in Si, a cutoff of 620 eV with finer grids moved the meta-GGAs' change of gap, Fermi level and mass by at most 1%. For Al in 54 atoms of Si, a finer k-mesh moved HSE06's by 3%, 1% and under 1%. The array's shape matters. For 147 dopants in two shapes of cell, scaled to one concentration, r²SCAN's change of gap differed by a median of 0.012 eV (28% of it), and for one in ten by over 0.04 eV, or more than its own size. ", "r²SCAN, a meta-GGA": {"k_mesh": "3×3×3, through Γ", "spin": "It was run without spin.", "outcome": "It gives no free carriers.", "undoped_gap_eV": 1.647, "gap_change_eV": 0.068, "conduction_edge": {"shift_eV": 0.059, "weight_kept_percent": 97, "on_the_dopant_percent": 0.2}, "valence_edge": {"shift_eV": -0.009, "weight_kept_percent": 98, "on_the_dopant_percent": 1.2}, "gap_between_the_cell's_filled_and_empty_bands_at_the_k_points_run_eV": 1.701, "conduction_band_at_the_level_that_one_electron_for_each_dopant_would_reach": {"slope_over_the_undoped_band's": 0.99, "with_only_the_seven_nearest_put_down_to_the_array": 0.99, "with_the_array's_own_slowing": 0.98, "weight_kept_percent": 98, "on_the_dopant_percent": 0.2, "on_the_replaced_atom_when_undoped_percent": 0.9}, "scattering_potential_for_electrons_eV_ang3": 52.0}, "TASK, a meta-GGA made for band gaps": {"k_mesh": "3×3×3, through Γ", "spin": "It was run without spin.", "outcome": "It gives no free carriers.", "undoped_gap_eV": 2.666, "gap_change_eV": 0.066, "conduction_edge": {"shift_eV": 0.057, "weight_kept_percent": 97, "on_the_dopant_percent": 0.2}, "valence_edge": {"shift_eV": -0.009, "weight_kept_percent": 98, "on_the_dopant_percent": 1.4}, "gap_between_the_cell's_filled_and_empty_bands_at_the_k_points_run_eV": 2.714, "conduction_band_at_the_level_that_one_electron_for_each_dopant_would_reach": {"slope_over_the_undoped_band's": 0.99, "with_only_the_seven_nearest_put_down_to_the_array": 0.99, "with_the_array's_own_slowing": 0.98, "weight_kept_percent": 98, "on_the_dopant_percent": 0.2, "on_the_replaced_atom_when_undoped_percent": 0.9}, "scattering_potential_for_electrons_eV_ang3": 58.0}, "LAK, a meta-GGA made for gaps and bonding": {"k_mesh": "3×3×3, through Γ", "spin": "It was run without spin.", "outcome": "It gives no free carriers.", "undoped_gap_eV": 1.917, "gap_change_eV": 0.067, "conduction_edge": {"shift_eV": 0.057, "weight_kept_percent": 97, "on_the_dopant_percent": 0.1}, "valence_edge": {"shift_eV": -0.009, "weight_kept_percent": 98, "on_the_dopant_percent": 1.3}, "gap_between_the_cell's_filled_and_empty_bands_at_the_k_points_run_eV": 1.965, "conduction_band_at_the_level_that_one_electron_for_each_dopant_would_reach": {"slope_over_the_undoped_band's": 0.99, "with_only_the_seven_nearest_put_down_to_the_array": 0.99, "with_the_array's_own_slowing": 0.98, "weight_kept_percent": 98, "on_the_dopant_percent": 0.2, "on_the_replaced_atom_when_undoped_percent": 0.9}, "scattering_potential_for_electrons_eV_ang3": 50.0}, "no_result": {"HSE06": "It wasn't run in this cell."}, "agreement": "The methods agree on the number of free carriers. At the undoped lattice the gap widens in r²SCAN, TASK and LAK."}, "run_times": ["PBEsol relaxation of a doped cell in VASP, 12 runs (80 atoms): 524 to 1,444 s each on 8 vCPUs (AMD EPYC).", "r²SCAN relaxation of a doped cell in VASP, 5 runs (80 to 160 atoms): 1,215 to 25,807 s each on 32 vCPUs (AMD EPYC, Intel Xeon).", "r²SCAN bands of the doped cell in VASP (160 atoms): 10,568 s on 32 vCPUs (Intel Xeon).", "r²SCAN bands of the undoped cell in VASP (160 atoms): 5,321 s on 32 vCPUs (Intel Xeon).", "TASK bands of the doped cell in VASP (160 atoms): 10,931 s on 32 vCPUs (AMD EPYC).", "TASK bands of the undoped cell in VASP (160 atoms): 5,901 s on 32 vCPUs (AMD EPYC).", "LAK bands of the doped cell in VASP (160 atoms): 9,896 s on 32 vCPUs (AMD EPYC).", "LAK bands of the undoped cell in VASP (160 atoms): 6,269 s on 32 vCPUs (AMD EPYC).", "r²SCAN stress of the doped cell in VASP (160 atoms): 27,857 s on 32 vCPUs (AMD EPYC).", "r²SCAN stress of the undoped cell in VASP (160 atoms): 5,708 s on 32 vCPUs (Intel Xeon)."]}